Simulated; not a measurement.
{"formula": "SrFe4O8", "space_group": "P-1", "property": "band gap and magnetic moments under pressure", "method": {"name": "r²SCAN+U (U = 2.5 eV on Fe), from cells of slightly less and more volume with the shape and atoms relaxed, at 0 K", "program": "dft", "known_error": "In our tests of r²SCAN on nine mostly stiff crystals without moments, the gap's dE/d ln V was on average 1.0 eV from the measured one and its dE/dP 7 meV per GPa, though a soft crystal's error per GPa can be many times that, and those tests say nothing of a magnet's slopes."}, "notes": ["The remaining notes are on the crystal's structure and ground state.", "In our tests on oxides, the gap in r²SCAN with a U missed measured ones by 0.5 eV on average, and was about as often too wide as too narrow.", "r²SCAN+U can choose the wrong magnetic order, or give one to a crystal that really has none."], "caution": "Some of these results are doubtful; see the notes after them.", "values": {"gap_slope_with_pressure_meV_per_GPa": 6.9, "gap_slope_with_log_volume_eV": -0.55, "least_direct_gap_slope_with_log_volume_eV": -0.41, "log_moment_slope_with_log_volume": 0.11, "hydrostatic_bulk_modulus_GPa": 79.8}, "structure": {"cell": {"a": 5.832, "b": 5.946, "c": 6.798, "alpha": 65.11, "beta": 65.23, "gamma": 60.85}, "sites": [["Sr", "1a", 0, 0, 0], ["Fe", "1b", 0, 0, 0.5], ["Fe", "1f", 0.5, 0, 0.5], ["Fe", "1g", 0, 0.5, 0.5], ["Fe", "1h", 0.5, 0.5, 0.5], ["O", "2i", 0.2136, 0.1979, 0.3297], ["O", "2i", 0.2157, 0.7014, 0.3244], ["O", "2i", 0.2602, 0.2821, 0.6695], ["O", "2i", 0.2621, 0.7851, 0.6711]], "relaxed_in": "r²SCAN+U (U = 2.5 eV on Fe)", "starting_structure": "a guess, made by putting other elements into another crystal's structure, and relaxing or resizing it with learned potentials"}, "ground_state": {"method": "r²SCAN+U", "program": "dft", "energy_above_hull_meV_per_atom": 126, "band_gap_eV": 0.52, "magnetic_order": "ferrimagnetic"}, "notes_on_the_results": {"notes": ["With 2% less and more volume (steps of 0.02 in ln V), and the shape and atoms relaxed, in the same magnetic order, the pressure changes by +1.67 and −1.52 GPa, which is a bulk modulus of 79.8 GPa. Each 1% of volume changes a by 0.18%, b by 0.22% and c by 0.50%, and the angles too.", "The r²SCAN+U gap changes by +12 meV when squeezed and by −10 meV when stretched, so dE/d ln V is −0.55 eV and dE/dP is 6.9 meV per GPa.", "The least direct gap changes by +9 meV when squeezed and by −7 meV when stretched, so its dE/d ln V is −0.41 eV and its dE/dP is 5.2 meV per GPa.", "The integral of the spin density's size, which is 1.32 μB per atom, changes by −0.23% when squeezed and by +0.23% when stretched, so d ln m/d ln V is 0.11.", "A slope of under 1 eV in the volume is within the method's error, so even its sign is unsure.", "The remaining notes are on the crystal's structure and ground state.", "The crystal's relaxation began in space group R-3m with 13 atoms in the primitive cell, and didn't keep that symmetry.", "Its opposed Fe moments are equal, as in an antiferromagnet, and it counts as ferrimagnetic only because no symmetry relates their sites.", "The pattern of the opposed spins is in doubt, since the order that was lowest in rougher runs seems to lack a change of structure by which the ground state gained."]}, "run_times": {"this_property": ["r²SCAN+U relaxation in a fixed cell, 9 runs (13 atoms, 270 k-points, spin-polarised): from 30 s (1 step) to 92 s (6 steps) on 16 vCPUs, summing to 8.2 min.", "r²SCAN+U single point with band energies, 3 runs (13 atoms, 270 k-points, bands at 123 k-points, spin-polarised): 37 to 52 s each on 16 vCPUs (Intel Xeon), summing to 2.3 min.", "Together these used 2.8 vCPU-hours."]}}